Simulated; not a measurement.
{"formula": "FePt2Al4", "space_group": "R-3m", "property": "altermagnetism and spin splitting", "method": {"name": "r²SCAN", "program": "dft", "known_error": "Its classing of a given order agreed with a second analysis for all 137 antiferromagnets in our tests, so it is as sure as the calculated order and structure."}, "notes": ["The values leave out spin–orbit coupling.", "The remaining notes are on the crystal's structure and ground state.", "r²SCAN puts the magnetic metals Cr, Fe and Co too low in energy beside many of their compounds, so one that has been made can seem unstable, most of all where that element is among its competing phases.", "A non-collinear magnetic order, of which none was calculated, may be lower.", "r²SCAN can give a metal moments that are too large, or that the real one lacks, and can choose the wrong order."], "caution": "The crystal's structure or ground state is in some doubt; see the notes after the results.", "structure": {"cell": {"a": 4.213, "c": 20.427}, "sites": [["Fe", "3a", 0, 0, 0], ["Pt", "6c", 0, 0, 0.252], ["Al", "6c", 0, 0, 0.1284], ["Al", "6c", 0, 0, 0.3795]], "relaxed_in": "r²SCAN", "starting_structure": "a guess, made by putting other elements into another crystal's structure, and relaxing or resizing it with learned potentials"}, "values": {"is_altermagnet": false, "largest_spin_moment_within_a_sphere_μB": 2.25}, "ground_state": {"method": "r²SCAN", "program": "dft", "energy_above_hull_meV_per_atom": 3, "magnetic_order": "antiferromagnetic"}, "notes_on_the_results": {"notes": ["In the calculated order, spins are opposed in 2/3 of the Fe–Fe pairs at 4.21 Å. The real crystal's pattern can be another.", "It isn't an altermagnet, since a translation takes one spin's atoms to the other's, which makes the two spins' bands the same at every k-point. None of the orders that were searched is one.", "The remaining notes are on the crystal's structure and ground state.", "In its magnetic order, a distortion strains the crystal by up to 2.2% and shifts atoms by up to 0.07 Å, which is averaged out in the structure that is given."]}}